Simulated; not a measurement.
{"formula": "Co2(SeO3)F2", "space_group": "Pnma", "property": "effective masses", "method": {"name": "r²SCAN+U without spin–orbit coupling or phonons, as the bare bands' conductivity masses, averaged over each edge's carriers at 300 K", "program": "The DFT code and BoltzTraP2 26.3.1"}, "notes": ["A carrier's mass is the harmonic mean over directions.", "The distance to the next band is the least at one k-point, among the states within 0.1 eV of the edge.", "The moments are held in their order, which a real crystal may have lost at 300 K. Another order, even of nearly the same energy, can halve or double a heavy mass.", "Values are capped at 50 mₑ. A heavier mass is only rough, and the interpolation's noise can make it far too light.", "These masses can depend strongly on the U, and with the same U two codes differed by a quarter in one of our tests. Real carriers in such a crystal may hop as small polarons, which are left out.", "Coordinates of k are in the reciprocal axes of the conventional cell.", "The remaining notes are on the crystal's structure and ground state.", "In our tests on oxides, the gap in r²SCAN with a U missed measured ones by 0.5 eV on average, and was about as often too wide as too narrow.", "r²SCAN+U can choose the wrong magnetic order, or give one to a crystal that really has none."], "caution": "Some of these results are doubtful; see the notes after them.", "values": {"electron_mass_mₑ": 21, "electron_masses_by_direction_mₑ": {"along a": 8.1, "along b": "over 50", "along c": "over 50"}, "electron_density_of_states_mass_mₑ": 23, "effective_density_of_conduction_states_at_300_K_per_cm3": 2.7e+21, "conduction_bottom_at": "near k = (0, 0, 0.33)", "distance_to_the_next_conduction_band_of_its_spin_eV": 0.0, "hole_mass_mₑ": 18, "hole_masses_by_direction_mₑ": {"along c": 11, "along b": 26, "along a": 32}, "hole_density_of_states_mass_mₑ": 22, "effective_density_of_valence_states_at_300_K_per_cm3": 2.6e+21, "valence_top_at": "zone-boundary point k = (0.5, 0, 0)", "distance_to_the_next_valence_band_of_its_spin_eV": 0.0}, "structure": {"cell": {"a": 7.299, "b": 10, "c": 5.337}, "sites": [["Co", "8d", 0.0927, 0.0651, 0.2469], ["Se", "4c", 0.3162, 0.25, 0.6476], ["O", "4c", 0.164, 0.25, 0.3964], ["O", "8d", 0.0423, 0.6204, 0.0742], ["F", "8d", 0.1584, 0.5456, 0.5739]], "relaxed_in": "r²SCAN+U (U = 2.3 eV on Co)", "starting_structure": "a measured one from the Crystallography Open Database"}, "ground_state": {"method": "r²SCAN+U", "program": "dft", "energy_above_hull_meV_per_atom": 0, "magnetic_order": "antiferromagnetic"}, "notes_on_the_results": {"notes": ["Electrons, whose edge lies at a point near k = (0, 0, 0.33): 8.08 mₑ along a, 68 along b and 170 along c, with a harmonic mean of 20.8. Their density-of-states mass, with all bands and valleys, is 22.6 mₑ. At the edge's own wavevector, the next band of its spin lies 0.02 eV higher. Among the states within 0.1 eV of the edge, that vertical distance falls to zero.", "Two bands of one spin meet at the valence top."], "on_the_method": {"known_error": "We have no test on magnets or on bands as narrow as its electrons' and holes', whose masses depend strongly on the functional and the U, and whose real carriers often hop as small polarons."}}, "run_times": {"this_property": ["r²SCAN+U single point with band energies, 8 runs (32 atoms, 96 k-points, spin-polarised): from 57 s (bands at 1 k-point) to 2.8 min (bands at 165 k-points) on 16 vCPUs (AMD EPYC), summing to 16 min.", "BoltzTraP2, band interpolation and Boltzmann transport (32 atoms, 30 bands, 226 irreducible k-points): 10 s on 4 vCPUs (Intel Xeon).", "Together these used 4.4 vCPU-hours."]}}